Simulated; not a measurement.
{"formula": "TaCo3B2", "space_group": "Imma", "property": "orbital make-up of the electronic states", "method": {"name": "r²SCAN, with Löwdin's projections of the states", "program": "our DFT code", "known_error": "In our tests on 61 crystals, our DFT code and VASP agreed within 0.05 eV on a centre and 1 point on a share nine times in ten, but another choice of orbitals often changes a share by 10 to 60% of itself, and typically moves a centre by 0.1 eV, or by 0.3 for an early metal's d and 0.7 for a metal's p."}, "notes": ["Our DFT code projects the states on free atoms' orbitals, made orthogonal by Löwdin's method, and our own script averages over energy, so counts and shares are approximate.", "A shell's centre is the mean energy of the middle 80% of its filled states, over all its element's atoms, and its marks are the means around their 10% and 90% points. Its count includes its share of the bonds, so a formally empty shell has one too.", "Energies are from the Fermi level, and states are counted down to −12 eV, or −17 for Ta 5d and B 2p. A shell may have gaps between its marks, so its centre is a mean and needn't be a level. Weight in a distant band can pull a mark far out, and the centre too.", "Densities of states are of both spins, and are converged to about 5%, except beside narrow peaks and in dips. Those at the Fermi level are averaged over about 0.1 eV, so beside a steep edge they take in its tail.", "The rest of the states lies in shells that aren't named, such as most elements' outer s, or in no orbital, as between the atoms. Most metals' empty p shells aren't projected on, so their neighbours' counts and shares take in part of that weight.", "These states are calculated without spin–orbit coupling, which would split Ta 5d.", "The remaining notes are on the crystal's structure and ground state.", "r²SCAN puts the magnetic metals Cr, Fe and Co too low in energy beside many of their compounds, so one that has been made can seem unstable, most of all where that element is among its competing phases.", "r²SCAN can give a metal moments that are too large, or that the real one lacks, and can choose the wrong order."], "values": {"filled_shells": {"Ta 5d": {"electrons_per_atom": 3.9, "centre_eV": -3.14, "lower_mark_eV": -6.8, "upper_mark_eV": -0.7}, "Co 3d": {"electrons_per_atom": 7.8, "centre_eV": -2.42, "lower_mark_eV": -5.0, "upper_mark_eV": -0.6}, "B 2p": {"electrons_per_atom": 2.7, "centre_eV": -4.78, "lower_mark_eV": -8.1, "upper_mark_eV": -1.8}}, "states_at_the_fermi_level_per_eV_per_atom": 0.48, "mean_states_per_eV_per_atom_in_ranges_from_the_fermi_level": {"−1.5 to 0 eV": 1.05, "−0.3 to 0 eV": 0.56, "0 to 0.3 eV": 0.37, "0 to 1.5 eV": 0.57}, "shares_at_the_fermi_level_percent": {"Co 3d": 64, "Ta 5d": 19, "B 2p": 11, "the rest": 6}, "states_at_the_fermi_level_per_eV_per_atom_of_its_element": {"Ta 5d": 0.56, "Co 3d": 0.62, "B 2p": 0.16}}, "structure": {"cell": {"a": 5.959, "b": 8.168, "c": 4.747}, "sites": [["Ta", "4e", 0, 0.25, 0.7365], ["Co", "4c", 0.25, 0.25, 0.25], ["Co", "8f", 0.2087, 0, 0], ["B", "8h", 0, 0.0632, 0.3193]], "relaxed_in": "r²SCAN", "starting_structure": "a calculated one, made by putting other elements into a structure from the Materials Project or the Crystallography Open Database and relaxing it with the learned potential PET-OMat"}, "ground_state": {"method": "r²SCAN", "program": "our DFT code", "energy_above_hull_meV_per_atom": 39, "magnetic_order": "antiferromagnetic"}, "notes_on_the_results": {"notes": ["Within 1.5 eV of the Fermi level the density of states, per eV and atom and averaged over about 0.1 eV, is highest (1.36) at −1.05 eV. Within 1.5 eV of the Fermi level it is lowest (0.35) at +0.20 eV."]}, "run_times": {"this_property": ["Our DFT code, r²SCAN single point with density of states (24 atoms, 240 k-points, 1,232-point k-mesh for the density of states, spin-polarised): 2.2 min on 16 vCPUs (AMD EPYC)."]}}